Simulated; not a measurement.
{"formula": "SmTaO4", "space_group": "P2/c", "property": "Seebeck coefficient against doping and temperature", "of": {"carriers": "electrons"}, "method": {"name": "Boltzmann equation at a constant relaxation time, on r²SCAN's bands with spin–orbit coupling", "program": "VASP 6.6.1 and BoltzTraP2 26.3.1", "known_error": "In our only tests with gaps over 1 eV in r²SCAN, on three oxides and TiCoSb, whose gaps reach 2.2 eV, it fell short of all 14 measured coefficients, typically by a third."}, "notes": ["The bands are VASP's, with its own PAW files, since our DFT code can't give spin–orbit coupling with the PAW files that we made to hold 4f in the core. So their gap without the coupling can differ from the ground state's.", "BoltzTraP2 interpolated the bands from 239 k-points that symmetry leaves distinct, and misses further points near the edges by about 1 meV.", "Each mass is that of one parabolic band with as many electrons and the same conductivity or Seebeck coefficient.", "The values without an axis are for grains of all orientations side by side. In so low a symmetry the axes are the conductivity's principal ones, which are found anew at each doping and temperature.", "While one sign of carrier conducts, the coefficient depends on how the relaxation time changes with energy, and not on its length. The second set of values has scattering in proportion to the density of states, which in doped crystals missed measurements by more, nearly always falling short, and sometimes had the wrong sign.", "The highest power factor is sought among the dopings of 10¹⁷ to 10²¹ per cm³ that give the coefficient the carriers' own sign, and leave the Fermi level within 0.5 eV of the gap.", "Doping only moves the Fermi level in the static crystal's bands, which is crude at 10²¹ per cm³. Phonon drag and polarons are left out, and whether the crystal can be so doped or so heated isn't calculated.", "The remaining notes are on the crystal's structure and ground state.", "Sm is calculated as trivalent, with its 4f electrons held in the core, so their moment and levels are left out. Its PAW file is pslibrary's, regenerated with an added f projector that was set by agreement with VASP.", "Sm's empty 4f level may really lie below the conduction band, and narrow the gap.", "The gap in r²SCAN is usually too narrow, unless a real 4f level lies inside it.", "The ground state's values with spin–orbit coupling are our DFT code's without it, plus the changes that VASP finds in r²SCAN, since our DFT code can't add it with our PAW files that hold 4f electrons in the core."], "structure": {"cell": {"a": 5.195, "b": 5.54, "c": 5.388, "beta": 96.7}, "sites": [["Sm", "2e", 0, 0.2355, 0.25], ["Ta", "2f", 0.5, 0.6905, 0.25], ["O", "4g", 0.255, 0.089, 0.6063], ["O", "4g", 0.2721, 0.4383, 0.99]], "relaxed_in": "r²SCAN", "starting_structure": "a calculated one from the Materials Project"}, "values": {"net_doping_per_cm3": [1e+18, 1e+19, 1e+20, 1e+21], "seebeck_coefficient_microvolt_per_K": {"300 K": [-617, -419, -227, -71], "600 K": [-705, -507, -311, -133], "900 K": [-757, -558, -361, -173]}, "seebeck_coefficient_with_scattering_by_density_of_states_microvolt_per_K": {"300 K": [-560, -363, -177, -27], "600 K": [-645, -447, -251, -71], "900 K": [-695, -497, -300, -111]}, "seebeck_coefficient_by_axis_microvolt_per_K": {"best conducting": {"300 K": [-617, -419, -228, -76], "600 K": [-707, -509, -313, -134], "900 K": [-757, -558, -361, -171]}, "second": {"300 K": [-618, -420, -228, -63], "600 K": [-707, -508, -312, -138], "900 K": [-766, -568, -371, -187]}, "third": {"300 K": [-614, -417, -225, -72], "600 K": [-700, -502, -305, -124], "900 K": [-746, -548, -350, -159]}}, "conductivity_over_relaxation_time_1e18_per_ohm_m_s": {"300 K": [0.017, 0.17, 1.7, 14], "600 K": [0.014, 0.14, 1.4, 12], "900 K": [0.011, 0.11, 1.1, 9.5]}, "conductivity_over_relaxation_time_by_axis_1e18_per_ohm_m_s": {"best conducting": {"300 K": [0.024, 0.24, 2.4, 21], "600 K": [0.021, 0.21, 2.0, 17], "900 K": [0.016, 0.16, 1.6, 14]}, "second": {"300 K": [0.014, 0.14, 1.3, 11], "600 K": [0.011, 0.11, 1.1, 9.4], "900 K": [0.0091, 0.091, 0.9, 8.0]}, "third": {"300 K": [0.013, 0.13, 1.3, 10], "600 K": [0.01, 0.1, 1.0, 8.5], "900 K": [0.0079, 0.079, 0.78, 6.6]}}, "fermi_level_above_the_conduction_band_bottom_eV": {"300 K": [-0.12, -0.06, 0.01, 0.12], "600 K": [-0.3, -0.18, -0.06, 0.1], "900 K": [-0.51, -0.33, -0.15, 0.05]}, "conductivity_mass_in_electron_masses": {"300 K": [1.7, 1.7, 1.7, 2.0], "600 K": [2.0, 2.0, 2.0, 2.4], "900 K": [2.5, 2.5, 2.6, 3.0]}, "seebeck_mass_in_electron_masses": {"300 K": [2.6, 2.6, 2.6, 2.5], "600 K": [2.6, 2.6, 2.6, 2.6], "900 K": [2.6, 2.6, 2.6, 2.5]}, "highest_power_factor_over_relaxation_time_1e10_W_per_m_K2_s": {"300 K": 10, "600 K": 22, "900 K": 28}, "doping_at_that_power_factor_per_cm3": {"300 K": 3e+20, "600 K": 6e+20, "900 K": 9e+20}, "seebeck_coefficient_at_that_power_factor_microvolt_per_K": {"300 K": -149, "600 K": -164, "900 K": -179}, "gap_of_these_bands_eV": 4.47}, "ground_state": {"method": "r²SCAN", "program": "our DFT code", "energy_above_hull_meV_per_atom": 0, "magnetic_order_without_4f_moments": "none"}, "notes_on_the_results": {"notes": ["The bands have a gap of 4.47 eV, against a gap of 4.52 eV without spin–orbit coupling. The 4f electrons of Sm are held in the core. That leaves out their moments, which would scatter the carriers, and their levels, which may lie in the gap and trap them.", "Within 0.3 eV of their bottom, the conduction bands have minima at a point near k = (0.36, 0.5, 0.37) (2 valleys). Here k is in the reciprocal axes of the conventional cell. Valleys with a barrier of under 15 meV between them count as one."]}, "run_times": {"this_property": ["VASP, r²SCAN single point, 2 runs (12 atoms): 52 s (36 k-points, light settings) and 2.7 min (126 k-points) on 4 vCPUs (AMD EPYC).", "VASP, r²SCAN single point with band energies (12 atoms, 60 k-points, bands at 203 k-points): 3.8 min on 16 vCPUs (AMD EPYC).", "VASP, r²SCAN+SOC single point with band energies, 3 runs (12 atoms, 60 k-points): from 9.5 min (bands at 19 k-points) to 47 min (bands at 75 k-points) on 16 vCPUs (AMD EPYC), summing to 83 min.", "BoltzTraP2, band interpolation and Boltzmann transport (12 atoms, 12 bands, 239 irreducible k-points): 8 s on 4 vCPUs (Intel Xeon).", "BoltzTraP2, band interpolation and search for valleys (12 atoms, 12 bands, 239 irreducible k-points): 3 s on 4 vCPUs (Intel Xeon).", "Together these used 23 vCPU-hours."]}}